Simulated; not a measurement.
{"formula": "CH5ClN6", "space_group": "P2_1/c", "property": "band gap", "method": {"name": "HSE06, without phonons or spin–orbit coupling, but for the values that name the coupling", "program": "dft", "known_error": "In our tests on crystals of molecules or rare-gas atoms, HSE06's gap was 2 to 4.6 eV narrower than our G₀W₀'s and 3.8 narrower than one measured band gap, though 0.3 above one edge of absorption."}, "structure": {"cell": {"a": 4.747, "b": 23.804, "c": 5.794, "beta": 125.82}, "sites": [["C", "4e", 0.2525, 0.0901, 0.2745], ["H", "4e", 0.3589, 0.0406, 0.6267], ["H", "4e", 0.2436, 0.6927, 0.1021], ["H", "4e", 0.2829, 0.6194, 0.8885], ["H", "4e", 0.3599, 0.1995, 0.3307], ["H", "4e", 0.3984, 0.1763, 0.0695], ["N", "4e", 0.0264, 0.5924, 0.4927], ["N", "4e", 0.1094, 0.5268, 0.2746], ["N", "4e", 0.2038, 0.0501, 0.4109], ["N", "4e", 0.2422, 0.5525, 0.5117], ["N", "4e", 0.4467, 0.6198, 0.1077], ["N", "4e", 0.5053, 0.1755, 0.2868], ["Cl", "4e", 0.2754, 0.1981, 0.6773]], "relaxed_in": "r²SCAN+rVV10", "starting_structure": "a measured one from the Crystallography Open Database"}, "values": {"band_gap_eV": 5.47, "gap_type": "direct", "valence_top_at": "Γ", "conduction_bottom_at": "Γ", "least_direct_gap_eV": 5.47, "band_gap_with_spin_orbit_eV": 5.47}, "ground_state": {"method": "r²SCAN+rVV10", "program": "dft", "energy_above_hull_meV_per_atom": 292, "band_gap_eV": 4.35, "magnetic_order": "none"}, "notes_on_the_results": {"notes": ["Spin–orbit coupling doesn't change the gap in r²SCAN on this structure, and so is taken not to change HSE06's."]}, "run_times": {"this_property": ["HSE06 single point with band energies (52 atoms, 15 k-points, bands at 7 k-points): 45 s on 16 vCPUs (Intel Xeon).", "r²SCAN single point, 2 runs (52 atoms): 11 s (21 k-points) and 34 s (80 k-points) on 16 vCPUs (Intel Xeon).", "r²SCAN single point with band energies, 3 runs (52 atoms, 21 k-points): from 6 s (bands at 8 k-points) to 25 s (bands at 86 k-points) on 16 vCPUs (Intel Xeon), summing to 44 s.", "r²SCAN+SOC single point with band energies (52 atoms, 21 k-points, with a search for the band edges over many further k-points): 29 s on 16 vCPUs (Intel Xeon).", "Together these used 43 vCPU-minutes.", "Of these, the runs added for a study of the band edges with spin–orbit coupling (methods run: r²SCAN, r²SCAN+SOC) used 31 vCPU-minutes.", "A calculation may also rest on runs that weren't added for it."]}}